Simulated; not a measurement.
{"formula": "CaAgSb", "space_group": "P6_3/mmc", "property": "orbital make-up of the electronic states", "method": {"name": "r²SCAN+rVV10, with Löwdin's projections of the states", "program": "our DFT code", "known_error": "In our tests on 61 crystals, our DFT code and VASP agreed within 0.05 eV on a centre and 1 point on a share nine times in ten, but another choice of orbitals often changes a share by 10 to 60% of itself, and typically moves a centre by 0.1 eV, or by 0.3 for an early metal's d and 0.7 for a metal's p."}, "notes": ["Our DFT code projects the states on free atoms' orbitals, made orthogonal by Löwdin's method, and our own script averages over energy, so counts and shares are approximate.", "A shell's centre is the mean energy of the middle 80% of its filled states, over all its element's atoms, and its marks are the means around their 10% and 90% points. Its count includes its share of the bonds, so a formally empty shell has one too.", "Energies are from the Fermi level, and states are counted down to −12 eV, or −17 for Sb 5s and Sb 5p. A shell may have gaps between its marks, so its centre is a mean and needn't be a level. Weight in a distant band can pull a mark far out, and the centre too.", "Densities of states are of both spins, and are converged to about 5%, except beside narrow peaks and in dips. Those at the Fermi level are averaged over about 0.1 eV, so beside a steep edge they take in its tail.", "The rest of the states lies in shells that aren't named, such as most elements' outer s, or in no orbital, as between the atoms. Most metals' empty p shells aren't projected on, so their neighbours' counts and shares take in part of that weight.", "The empty d shell of Ca is projected on for the shares, and not for the counts.", "The d shell of Ca is wide enough to take in part of the neighbours' states, so its weight at the Fermi level can be too high.", "These states are calculated without spin–orbit coupling, which would split Sb 5p."], "caution": "The crystal's structure or ground state is in some doubt; see the notes after the results.", "values": {"filled_shells": {"Ag 4d": {"electrons_per_atom": 9.9, "centre_eV": -5.74, "lower_mark_eV": -6.3, "upper_mark_eV": -4.7}, "Sb 5s": {"electrons_per_atom": 1.7, "centre_eV": -10.15, "lower_mark_eV": -10.7, "upper_mark_eV": -6.3}, "Sb 5p": {"electrons_per_atom": 4.7, "centre_eV": -3.02, "lower_mark_eV": -6.1, "upper_mark_eV": -1.4}}, "states_at_the_fermi_level_per_eV_per_atom": 0.021, "mean_states_per_eV_per_atom_in_ranges_from_the_fermi_level": {"−1.5 to 0 eV": 0.2, "−0.3 to 0 eV": 0.011, "0 to 0.3 eV": 0.077, "0 to 1.5 eV": 0.42}, "shares_at_the_fermi_level_percent": {"Ca 3d": 49, "Sb 5p": 14, "Ag 4d": 6, "Sb 5s": 3, "the rest": 28}, "states_at_the_fermi_level_per_eV_per_atom_of_its_element": {"Ca 3d": 0.03, "Ag 4d": 0.004, "Sb 5s": 0.002, "Sb 5p": 0.009}}, "structure": {"cell": {"a": 4.695, "c": 7.935}, "sites": [["Ca", "2a", 0, 0, 0], ["Ag", "2c", "1/3", "2/3", 0.25], ["Sb", "2d", "1/3", "2/3", 0.75]], "relaxed_in": "r²SCAN+rVV10", "starting_structure": "a calculated one from the Open Quantum Materials Database"}, "ground_state": {"method": "r²SCAN+rVV10", "program": "our DFT code", "energy_above_hull_meV_per_atom": 26, "magnetic_order": "none"}, "notes_on_the_results": {"notes": ["Within 1.5 eV of the Fermi level the density of states, per eV and atom and averaged over about 0.1 eV, is highest (0.92) at −1.45 eV. Within 1.5 eV of the Fermi level it is lowest (0.009) at −0.10 eV.", "The remaining notes are on the crystal's structure and ground state.", "The crystal lies 26 meV per atom above another structure of this formula, one built by analogy with a form of CaAgAs, in space group P-62m.", "Another structure of this formula, a measured one (COD 1509165) in space group Pnma, lies 18 meV per atom below the crystal.", "The ground state's bands, in r²SCAN+rVV10, touch or overlap only slightly, and that functional can close a real gap."]}, "run_times": {"this_property": ["Our DFT code, r²SCAN+rVV10 single point with density of states, 2 runs (6 atoms, 405 k-points, 2,304-point k-mesh for the density of states): 10 to 18 s each on 16 vCPUs (Intel Xeon).", "Of these, the runs added for the analysis of the shells (methods run: r²SCAN+rVV10) used 4.8 vCPU-minutes.", "Of these, the runs added for the analysis of the Fermi level (methods run: r²SCAN+rVV10) used 2.7 vCPU-minutes.", "A calculation may also rest on runs that weren't added for it."]}}